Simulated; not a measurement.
{"formula": "Mn2FeB2", "space_group": "Cmmm", "property": "relaxed structure and formation energy", "method": {"name": "r²SCAN", "program": "dft", "known_error": "On magnetic metals in our tests, it missed measured formation enthalpies by 0.08 eV per atom and volumes by 2% on average. Its competing phases and elements may have used any of our builds. Put on one zero, their energies agreed within 0.13 meV per atom in nine of ten, but about one magnetic run in fifty ended in another state."}, "notes": ["A learned potential took the relaxation's first steps, and DFT finished it. No distortion of lower symmetry was looked for, except any that an order of spins or orbitals brings, so the crystal may be unstable against one.", "The hull is built from a list of measured and predicted phases of these elements, in the same method. Most of those were relaxed by a learned potential and then loosely by DFT, which in a few left the potential's cell as it was.", "In our tests the cohesive energies of 22 transition metals missed by 0.4 eV per atom on average, and a compound carries its elements' errors in proportion.", "The states at the Fermi level are averaged over about 0.1 eV.", "r²SCAN puts the magnetic metals Cr, Fe and Co too low in energy beside many of their compounds, so one that has been made can seem unstable, most of all where that element is among its competing phases. In our tests, the formation energies of CoSb, Co₂P, Zr₂Co, HfCo₂, FeGe, FeSi and Cr₃Si lay about 0.1 to 0.2 eV per atom above measured ones, but those of Pt's alloys with Cr or Fe (CrPt₃, FePt, FePt₃ and Fe₃Pt) lay about as far below.", "r²SCAN can give a metal moments that are too large, or that the real one lacks, and can choose the wrong order."], "structure": {"cell": {"a": 2.926, "b": 10.662, "c": 2.905}, "sites": [["Mn", "4i", 0, 0.1406, 0], ["Fe", "2c", 0.5, 0, 0.5], ["B", "4j", 0, 0.2966, 0.5]], "relaxed_in": "r²SCAN", "before_relaxation": {"source": "a calculated one from the Open Quantum Materials Database", "space_group": "Cmmm", "cell": {"a": 2.923, "b": 10.588, "c": 2.903}, "sites": [["Mn", "4i", 0, 0.1414, 0], ["Fe", "2c", 0.5, 0, 0.5], ["B", "4j", 0, 0.297, 0.5]]}}, "values": {"formation_energy_eV_per_atom": -0.307, "energy_above_hull_meV_per_atom": 67, "cohesive_energy_eV_per_atom": 5.01, "band_gap_eV": 0.0, "states_at_fermi_level_per_eV_per_atom": 0.42, "unenhanced_sommerfeld_coefficient_mJ_per_K2_per_mol_of_atoms": 0.99, "density_g_per_cm3": 6.86, "volume_Å3_per_atom": 9.06, "magnetic_order": "ferromagnetic", "kind_of_order_is_decided_in_this_method": true, "net_moment_μB_per_formula_unit": 6.69, "dimensions_of_bonding": 3, "is_polar": false, "nearest_neighbours_Å": {"B–B": 1.77, "Fe–B": 2.17, "Mn–B": 2.17}, "neighbours": {"Mn": "6 B (4 at 2.17 and 2 at 2.21 Å), 4 Fe at 2.55 Å and 7 Mn at 2.75 to 3.00 Å", "Fe": "2 B at 2.17 Å (180° apart), 8 Mn at 2.55 Å and 4 Fe (2 at 2.91 and 2 at 2.93 Å)", "B": "2 B at 1.77 Å (112° apart), 6 Mn (4 at 2.17 and 2 at 2.21 Å) and 1 Fe at 2.17 Å"}, "lowest_mixture_of_other_formulas": [{"formula": "MnB", "space_group": "Pnma", "share_of_atoms": 0.8, "formation_energy_eV_per_atom": -0.468, "structure_is_from": "the Materials Project"}, {"formula": "Fe", "share_of_atoms": 0.2}], "energy_above_that_mixture_meV_per_atom": 67}, "notes_on_the_results": {"notes": ["The formation energy is relative to antiferromagnetic δ-Mn (lower in r²SCAN than its usual form), ferromagnetic bcc Fe and α-rhombohedral B.", "Another structure of this formula, one from Alexandria in space group P4/mbm, lies 31 meV per atom below the crystal. That structure has a formation energy of −0.338 eV per atom and 8.9 Å³ per atom, and is listed with 10 atoms in its primitive cell. On its own mesh of k-points, that structure's gap is zero in r²SCAN."]}, "run_times": {"relaxation_and_ground_state": ["The learned potential PET-OMat, first guess at the structure, which DFT may not use (5 atoms): 10 s on 4 vCPUs (AMD EPYC).", "r²SCAN single point, 17 runs: from 6 s (5 atoms, 224 k-points, spin-polarised) to 19 s (5 atoms, 1,944 k-points, spin-polarised) on 4 vCPUs (AMD EPYC), summing to 3.5 min.", "r²SCAN single point, 10 runs (spin-polarised): from 6 s (10 atoms, 540 k-points, light settings) to 11 s (10 atoms, 560 k-points, light settings) on 16 vCPUs (AMD EPYC), summing to 86 s.", "r²SCAN relaxation, 3 runs (spin-polarised): from 9 s (5 atoms, 972 k-points, 7 steps) to 13 s (5 atoms, 800 k-points, 8 steps) on 16 vCPUs (AMD EPYC), summing to 34 s.", "r²SCAN single point with band energies (5 atoms, 1,944 k-points, bands at 735 k-points, spin-polarised): 14 s on 16 vCPUs (AMD EPYC).", "Together these used 51 vCPU-minutes."]}}